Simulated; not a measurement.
{"formula": "Na2AgAlP2", "space_group": "Ibam", "property": "refractive index and optical absorption", "method": {"name": "r²SCAN by independent particles, moved to HSE06's gap, without excitons, local fields, phonons or spin–orbit coupling", "program": "dft", "known_error": "In our tests on 54 crystals with direct gaps over 1.2 eV, it missed the refractive index measured below the gap by 3% on average, while Abbe numbers were about a quarter too high, and absorption near the edge was often only half the measured."}, "notes": ["The onsets share the error of HSE06's gap. In our tests on 80 compounds of Cu or Ag, HSE06 missed the measured gap by 0.35 eV on average, and was usually too narrow.", "The remaining notes are on the crystal's structure and ground state.", "The gap in r²SCAN is typically 20 to 30% too narrow, by our tests."], "caution": "Some of these results are doubtful; see the notes after them.", "structure": {"cell": {"a": 5.785, "b": 13.706, "c": 5.934}, "sites": [["Na", "8j", 0.2167, 0.178, 0], ["Ag", "4a", 0, 0, 0.25], ["Al", "4b", 0.5, 0, 0.25], ["P", "8j", 0.2079, 0.3918, 0]], "relaxed_in": "r²SCAN", "starting_structure": "a calculated one, made by putting other elements into a structure from the Materials Project or the Crystallography Open Database and relaxing it with the learned potential PET-OMat"}, "values": {"refractive_index_at_long_wavelengths": 2.82, "electronic_permittivity": 7.95, "refractive_index_at_589_nm": 3.22, "refractive_index_at_589_nm_by_polarisation": {"along a": 3.23, "along b": 3.03, "along c": 3.41}, "birefringence_at_long_wavelengths": 0.235, "birefringence_at_589_nm": 0.377, "abbe_number": null, "onset_of_direct_absorption_at_1_per_μm_eV": 2.01, "onset_above_band_gap_eV": 0.24, "onset_of_direct_absorption_at_10_per_μm_eV": 2.7, "direct_absorption_at_589_nm_per_μm": 1.2, "efficiency_of_an_ideal_solar_cell_0.5_μm_thick_by_direct_absorption_percent": 20.9}, "ground_state": {"method": "r²SCAN", "program": "dft", "energy_above_hull_meV_per_atom": 0, "magnetic_order": "none"}, "notes_on_the_results": {"notes": ["Every transition is moved up by 0.24 eV, which makes the least direct gap 1.77 eV, as in HSE06. That is also its band gap.", "The transition across r²SCAN's least direct gap, at Γ, is allowed: its Kane energy 2|p|²/m is 2.59 eV, as a mean over polarisations (0.00 along a, 0.00 along b and 7.8 along c).", "Some polarisation reaches 1 per μm at 1.80 eV, and at 2.43 eV all of them do, a spread of 0.63 eV. By axis, it is first reached at 2.43 eV along a, 2.27 eV along b and 1.80 eV along c.", "Up to 9 eV, the mean ε₂, smoothed by 0.1 eV, has a peak of 13 at 4.8 eV.", "Light of 589 nm lies above the direct gap, so the index there is the real part of a complex one, which we haven't tested and which can change fast with the wavelength. The mean index rises by 0.4337 from 656 to 486 nm, for an Abbe number of 5.1, which doesn't count, since the crystal absorbs at or near those wavelengths.", "Sunlight (AM1.5G) offers 20.4 mA/cm² above the band gap of 1.77 eV, of which a film 500 nm thick on a mirror, with no reflection at its front, absorbs 15.5. With only the radiative loss of a perfect absorber with that gap, a film's efficiency would be 20.9%.", "The remaining notes are on the crystal's structure and ground state.", "Learned potentials relaxed some other structures of this formula and put them higher, and DFT didn't calculate them, so one may still be lower."]}, "run_times": {"this_property": ["HSE06 single point with band energies (12 atoms, 48 k-points, bands at 3 k-points): 14 s on 16 vCPUs (AMD EPYC).", "r²SCAN single point with independent-particle optics (12 atoms, 75 k-points, 96 bands, k·p interpolation between the k-points): 37 s on 4 vCPUs (AMD EPYC).", "r²SCAN single point with independent-particle optics (12 atoms, 75 k-points, 1 k-point for the optics, 20 empty bands): 9 s on 4 vCPUs (AMD EPYC).", "Together these used 6.8 vCPU-minutes."]}}